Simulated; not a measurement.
{"formula": "Ag2BeSnS4", "space_group": "I-42m", "property": "lattice thermal conductivity", "of": {"temperature_K": 600}, "method": {"name": "the phonons' Boltzmann equation with three-phonon, four-phonon and isotope scattering, and wave-like tunnelling between branches, on forces from r²SCAN", "program": "The DFT code, phono3py 4.13 and FourPhonon 1.3, with our own scripts for the force constants", "known_error": "In our tests near 300 K, some in PBEsol, crystals that were too anharmonic for this method or had imaginary modes came out at 0.3 to 4 times the measured value."}, "notes": ["The crystal is taken as perfectly ordered, and any mixing of its elements on one kind of site, as in a solid solution, would usually lower the conductivity, and greatly if their masses differ widely.", "Wavevectors q are in the reciprocal axes of the conventional cell.", "The values leave out spin–orbit coupling.", "The remaining notes are on the crystal's structure and ground state.", "r²SCAN puts Cu's and Ag's filled d levels too high, so such a compound's gap is typically 0.6 to 1.1 eV too narrow, and can close."], "caution": "Some of these results are doubtful; see the notes after them.", "structure": {"cell": {"a": 5.25, "c": 12.269}, "sites": [["Ag", "4d", 0, 0.5, 0.25], ["Be", "2a", 0, 0, 0], ["Sn", "2b", 0, 0, 0.5], ["S", "8i", 0.2258, 0.2258, 0.108]], "relaxed_in": "r²SCAN", "starting_structure": "a calculated one, made by putting other elements into a structure from the Materials Project or the Crystallography Open Database and relaxing it with the learned potential PET-OMat"}, "values": {"conductivity_W_per_m_K": null}, "ground_state": {"method": "r²SCAN", "program": "dft", "energy_above_hull_meV_per_atom": 36, "magnetic_order": "none"}, "notes_on_the_results": {"notes": ["The conductivity isn't settled, since at 600 K the calculated widths of its phonons are on average 12.4% of their frequencies, and we trust this perturbation theory only up to 8%. The fitted force constants give no imaginary phonon.", "The solution itself came to 0.62 W/(m K), as a mean over directions. That and the figures below may be far off, and count as no values. In our tests, crystals that were too anharmonic mostly came out at 0.4 to 0.9 times their measured conductivities, but CuI at 4 times. The force constants were fitted to the forces in 140 randomly displaced supercells, with Born charges found by perturbation theory with r²SCAN.", "By direction, the solution came to 0.71 W/(m K) in the plane of a and b, and 0.44 along c.", "The heat capacity is 1.90 MJ/(m³ K). In displacements as large as classical thermal motion's, the cubic forces are 29% of the harmonic ones. The strongest bonds set that figure, which says little of a loosely held atom. Over all the modes, most of which carry little heat, the phonons' widths are on average 12.4% of their frequencies. Four-phonon collisions make 40% of the scattering of those that carry the heat.", "Half of the heat is carried by phonons below 59 cm⁻¹, and nine tenths below 237, in a spectrum that reaches 555 and whose widest gap runs from 353 to 447. Half is carried by free paths of over 2.5 nm, in modes that hold 1.4% of the heat capacity. Half is carried by phonons that are faster than 1.9 km/s, and half by those that live longer than 1.1 ps. These medians follow whichever modes still carry the heat, so more scattering can raise them.", "By frequency, in steps of 50 cm⁻¹ from zero, the shares of the heat are 47, 35, 5, 1, 3, 2 and 4%, with 4% above 350. By branch, counted from the lowest at each wavevector, the first 6 carry 14, 19, 13, 1, 4 and 3%, and the other 18 together 46%.", "These are the 8 modes with the largest shares of the heat on this mesh of 1,210 wavevectors, each with its number of equivalent wavevectors, its frequency, speed and lifetime, and their joint share: branch 3 at q = (0, 0, 1/5), ×2, 26 cm⁻¹, 4.7 km/s, 9.3 ps, 3.7%; branch 3 at q = (1/11, 0, 0), ×4, 23 cm⁻¹, 3.6 km/s, 6.9 ps, 3.6%; branch 2 at q = (1/11, 1/11, 0), ×4, 20 cm⁻¹, 2.3 km/s, 20 ps, 3.5%; branch 2 at q = (1/11, 0, 0), ×4, 16 cm⁻¹, 2.5 km/s, 13 ps, 3.2%; branch 1 at q = (1/11, 0, 1/5), ×8, 15 cm⁻¹, 1.7 km/s, 14 ps, 2.7%; branch 1 at q = (1/11, 0, 0), ×4, 12 cm⁻¹, 1.9 km/s, 17 ps, 2.5%; branch 3 at q = (1/11, 0, 1/5), ×8, 34 cm⁻¹, 3.7 km/s, 2.4 ps, 2.2%; branch 1 at q = (0, 0, 1/5), ×2, 11 cm⁻¹, 1.9 km/s, 29 ps, 2.0%. The modes nearest Γ also stand for the longer waves that the mesh misses, so their shares, and those of the lowest frequencies, depend on the mesh. The four-phonon rates are sampled at random, so the lifetime and share of a mode that is scattered mostly that way can be far off.", "It would be 50% higher without four-phonon scattering, the same with one isotope of each element, and the same by relaxation times. Tunnelling between modes gives 38% of it, or 0.24 W/(m K), which is left out of the shares of the heat above. Our own correction for the longest sound waves, which phono3py's mesh samples poorly, gives 7% of the conductivity. In grains of 100 nm, whose walls scatter every phonon, it is 0.58 W/(m K), or 94% as much. That includes 0.24 W/(m K) of tunnelling, which was calculated again with the walls' scattering added to the modes' widths. Of the heat in those grains, tunnelling aside, half is carried below 69 cm⁻¹ and nine tenths below 259, and the lowest three branches carry 41%. With tunnelling, the conductivity within such a grain is 0.67 W/(m K) along a, 0.67 along b and 0.39 along c. Tunnelling isn't calculated again for the mean values without four-phonon scattering and with one isotope of each element, but is held at 0.24 W/(m K).", "By the fitted force constants, the lowest optical mode at Γ is 50 cm⁻¹, moving the atoms mostly perpendicular to c, with 65% of its kinetic energy on Ag and 26% on Sn; and the lowest mode of the waves that double the cell, at q = (1/2, 1/2, 0), is 30 cm⁻¹, moving the atoms mostly perpendicular to c, with 91% of its kinetic energy on Ag. Under 40 cm⁻¹ the fit can be off by tens of cm⁻¹, and can hide a weak instability. A mode can be low because its atoms are heavy, so these shares needn't show which atom is held most loosely.", "At 600 K its phonons are strongly damped. Heat then also shifts their frequencies, which is left out, and can change the value by a third or more.", "A separate calculation of its harmonic spectrum, by frozen waves, found no imaginary mode at its own wavevectors."]}, "run_times": {"this_property": ["Drawing of randomly displaced supercells: 2 s on 4 vCPUs (AMD EPYC).", "r²SCAN single point, 70 runs: from 9 s (24 atoms, 32 k-points) to 22 s (40 atoms, 24 k-points) on 16 vCPUs, summing to 15 min.", "r²SCAN single point, 74 runs: from 16 s (24 atoms, 16 k-points) to 33 s (32 atoms, 12 k-points) on 4 vCPUs (AMD EPYC), summing to 30 min.", "r²SCAN DFPT permittivity and Born charges with their ground state (8 atoms, 243 k-points, further k-points of its own for the field's response): 27 s on 16 vCPUs (AMD EPYC).", "phono3py and FourPhonon, phonon Boltzmann transport with three-phonon scattering and randomly sampled four-phonon processes, after a fit of force constants to given forces (8 atoms, 1,210 three-phonon q-points): 2.6 min on 16 vCPUs (Intel Xeon).", "Together these used 6.8 vCPU-hours."]}}